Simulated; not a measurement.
{"formula": "In2AlMoO6", "space_group": "R3", "property": "phonon spectrum", "method": {"name": "harmonic phonons by finite displacements in r²SCAN+U", "program": "Our DFT code for the forces and phonopy 4.13 for the interpolation, with our own scripts for the force constants and sums", "known_error": "In our tests of r²SCAN on magnetic insulators, mostly with a U, the highest optical frequency at Γ, without any longitudinal shift, was typically 1% from the measured one and at worst 35% (17 crystals), and the entropy, which lacks the spins' part, up to 22% too low (4)."}, "notes": ["The force constants are from frozen waves at 8 distinct wavevectors, on a superlattice that is at least 10 Å across.", "Its magnetic state has less symmetry than its space group, as has any distortion that comes with it, which can split modes, and where it makes two kinds of one named point, the softer is listed.", "The LO–TO splitting is from Born charges and ε∞ found by perturbation theory in our DFT code with PBEsol+U, on the crystal as relaxed in PBEsol+U, with a U of 4.38 eV on Mo, so the longitudinal modes and the highest frequency are less sure than the rest.", "The optical frequencies at Γ are without the shift of the longitudinal modes.", "The sums over the modes are given whether or not the crystal survives to each temperature, and leave out anharmonicity, thermal expansion and the spins' part.", "An instability between the calculated wavevectors could be missed, as could a weak one to a uniform strain.", "The Debye temperature is that of a Debye spectrum with the same mean frequency, and can lie far from the usual one, which rests on the sound waves.", "The dispersion's lines are in the reciprocal axes of the conventional cell, and run from Γ up to the wave that doubles the primitive cell. A point with * is interpolated, which is least sure for the lowest branches, and can make a real mode imaginary. At ζ = 0 the longitudinal modes have their shift for that direction. The moments make some equivalent directions unlike. Each line is only one of those, and its indices don't say which.", "Wavevectors q are in the reciprocal axes of the conventional cell.", "The remaining notes are on the crystal's structure and ground state.", "In r²SCAN+U, our DFT code puts Mo₂O₃, of which our lists have no measured sample, 0.2 eV per Mo below a mixture of Mo and MoO₂, with the metal at its fitted energy. VASP, whose U acts on other orbitals, puts it 0.1 eV above. So the energy of a reaction in which trivalent Mo changes its valence is unsure by a few tenths of an eV per Mo, which can bear on the energy above the hull.", "The gap in r²SCAN+U may be too narrow, but a U on Mo or W can also open a gap in a crystal that is really a metal.", "r²SCAN+U can choose the wrong magnetic order, or give one to a crystal that really has none."], "structure": {"cell": {"a": 5.308, "c": 13.938}, "sites": [["In", "3a", 0, 0, 0], ["In", "3a", 0, 0, 0.4982], ["Al", "3a", 0, 0, 0.7118], ["Mo", "3a", 0, 0, 0.2131], ["O", "9b", 0.0024, 0.3778, 0.4466], ["O", "9b", 0.061, 0.6882, 0.2873]], "relaxed_in": "r²SCAN+U (U = 2.7 eV on Mo)", "starting_structure": "a calculated one from the Alexandria database"}, "values": {"has_imaginary_modes": false, "highest_frequency_cm-1": 679, "optical_frequencies_at_gamma_cm-1": [144, 180, 180, 187, 221, 221, 290, 290, 306, 313, 313, 381, 381, 407, 417, 446, 446, 484, 484, 484, 511, 537, 537, 599, 611, 611, 668], "highest_longitudinal_frequency_at_gamma_cm-1": 669, "frequencies_at_zone_boundary_cm-1": {"q = (0, 1/2, 1)": [101, 119, 126, 133, 140, 179, 204, 207, 210, 268, 296, 306, 331, 339, 357, 381, 402, 422, 443, 473, 482, 507, 514, 526, 535, 576, 597, 627, 655, 666], "q = (1/2, 0, 1/2)": [103, 112, 119, 124, 149, 154, 218, 228, 243, 261, 278, 298, 324, 329, 376, 394, 399, 424, 435, 445, 457, 501, 519, 531, 540, 569, 617, 632, 670, 672], "q = (0, 0, 3/2)": [113, 113, 127, 128, 128, 143, 219, 236, 236, 292, 300, 300, 316, 316, 380, 380, 383, 437, 438, 454, 489, 489, 529, 539, 539, 589, 612, 612, 668, 679]}, "dispersion_cm-1": {"(ζ, 0, 0)": {"ζ = 0": [0, 0, 0, 144, 180, 181, 187, 221, 228, 290, 292, 306, 313, 324, 381, 382, 407, 417, 446, 464, 484, 484, 511, 532, 537, 599, 608, 611, 668, 669], "ζ = 3/4*": [94, 100, 127, 141, 149, 155, 204, 221, 234, 281, 296, 299, 318, 334, 370, 380, 397, 424, 438, 472, 479, 499, 515, 525, 547, 576, 606, 625, 664, 674], "ζ = 3/2": [101, 119, 126, 133, 140, 179, 204, 207, 210, 268, 296, 306, 331, 339, 357, 381, 402, 422, 443, 473, 482, 507, 514, 526, 535, 576, 597, 627, 655, 666]}, "(ζ, ζ, 0)": {"ζ = 0": [0, 0, 0, 144, 180, 181, 187, 221, 228, 290, 292, 306, 313, 324, 381, 382, 407, 417, 446, 464, 484, 484, 511, 532, 537, 599, 608, 611, 668, 669], "ζ = 1/3*": [108, 114, 121, 129, 141, 157, 205, 217, 242, 265, 285, 306, 321, 337, 366, 386, 405, 425, 446, 454, 469, 500, 515, 526, 534, 568, 608, 639, 660, 669], "ζ = 1/2": [101, 119, 126, 133, 140, 179, 204, 207, 210, 268, 296, 306, 331, 339, 357, 381, 402, 422, 443, 473, 482, 507, 514, 526, 535, 576, 597, 627, 655, 666]}, "(0, 0, ζ)": {"ζ = 0": [0, 0, 0, 144, 180, 181, 206, 221, 221, 290, 290, 313, 313, 344, 381, 381, 412, 446, 446, 448, 484, 484, 493, 537, 537, 599, 611, 611, 658, 669], "ζ = 3/4*": [66, 71, 102, 141, 160, 160, 204, 228, 231, 293, 296, 315, 315, 321, 376, 386, 396, 441, 443, 452, 483, 488, 513, 536, 540, 593, 609, 615, 663, 675], "ζ = 3/2": [113, 113, 127, 128, 128, 143, 219, 236, 236, 292, 300, 300, 316, 316, 380, 380, 383, 437, 438, 454, 489, 489, 529, 539, 539, 589, 612, 612, 668, 679]}}, "density_of_states": {"bin_width_cm-1": 40, "percent_of_modes": [0, 1, 6, 10, 3, 9, 3, 9, 6, 8, 6, 8, 7, 7, 4, 6, 7]}, "mean_frequency_cm-1": 371, "mean_frequency_by_element_cm-1": {"In": 172, "Al": 387, "Mo": 236, "O": 456}, "debye_temperature_of_the_mean_frequency_K": 711, "widest_gap_cm-1": 17, "branch_groups": [{"branches": 6, "range_cm-1": [0, 181], "kinetic_energy_percent": {"In": 75, "Mo": 12, "O": 11}}, {"branches": 3, "range_cm-1": [187, 244], "kinetic_energy_percent": {"Mo": 54, "In": 27, "O": 15}}, {"branches": 5, "range_cm-1": [261, 344], "kinetic_energy_percent": {"O": 75, "Al": 12}}, {"branches": 11, "range_cm-1": [356, 551], "kinetic_energy_percent": {"O": 77, "Al": 17}}, {"branches": 3, "range_cm-1": [563, 640], "kinetic_energy_percent": {"O": 95}}, {"branches": 2, "range_cm-1": [655, 679], "kinetic_energy_percent": {"O": 91}}], "zero_point_energy_meV_per_atom": 68.9, "vibrational_free_energy_meV_per_atom": {"50 K": 69, "100 K": 68, "200 K": 60, "298 K": 46, "600 K": -35, "1000 K": -196}, "vibrational_entropy_J_per_K_mol_atoms": {"50 K": 0.8, "100 K": 3.7, "200 K": 10.9, "298 K": 17.6, "600 K": 32.5, "1000 K": 44.6}, "isochoric_heat_capacity_J_per_K_mol_atoms": {"50 K": 2.2, "100 K": 6.7, "200 K": 14.5, "298 K": 18.8, "600 K": 23.1, "1000 K": 24.2}, "isochoric_specific_heat_at_298_K_J_per_g_K": 0.419, "mean_on_site_force_constant_N_per_m": {"In": 266, "Al": 258, "Mo": 385, "O": 215}, "rms_displacement_along_one_axis_at_298_K_Å": {"In": 0.062, "Al": 0.062, "Mo": 0.054, "O": 0.07}, "rms_displacement_along_one_axis_at_0_K_Å": {"In": 0.032, "Al": 0.043, "Mo": 0.03, "O": 0.052}, "rms_displacement_by_axis_at_298_K_Å": {"In": {"c": 0.068, "perpendicular to c": 0.059}, "Al": {"c": 0.065, "perpendicular to c": 0.06}, "Mo": {"c": 0.057, "perpendicular to c": 0.052}, "O": {"c": 0.075, "perpendicular to c": 0.068}}}, "ground_state": {"method": "r²SCAN+U", "program": "our DFT code", "energy_above_hull_meV_per_atom": 61, "magnetic_order": "antiferromagnetic"}, "notes_on_the_results": {"notes": ["The zone's boundary is listed only where a wave doubles the cell. The softest mode there has 73% of its kinetic energy on In, 14% on Mo and 11% on O, and moves the atoms mostly along c. In moves furthest.", "The forces are those of its calculated antiferromagnetic order at 0 K."]}, "run_times": {"this_property": ["Our DFT code, r²SCAN+U single point, 280 runs (spin-polarised): from 10 s (20 atoms, 108 k-points) to 82 s (40 atoms, 54 k-points) on 16 vCPUs, summing to 2.9 h.", "Our DFT code, PBEsol+U single point (20 atoms, 48 k-points, spin-polarised): 34 s on 4 vCPUs (Intel Xeon).", "Our DFT code, PBEsol+U single point (20 atoms, 196 k-points, spin-polarised): 18 s on 16 vCPUs (AMD EPYC).", "Our DFT code, PBEsol+U relaxation (20 atoms, 48 k-points, spin-polarised, 5 steps): 8 s on 16 vCPUs (AMD EPYC).", "Our DFT code, PBEsol+U single point with band energies, 2 runs (20 atoms, 196 k-points, spin-polarised): 36 s (bands at 133 k-points) and 45 s (bands at 14 k-points) on 16 vCPUs.", "Our DFT code, PBEsol+U DFPT permittivity and Born charges with their ground state (20 atoms, 75 k-points, further k-points of its own for the field's response, spin-polarised): 77 s on 16 vCPUs (AMD EPYC).", "phonopy, phonon spectrum and thermal properties from given force constants (10 atoms): 7 s on 4 vCPUs (AMD EPYC).", "phonopy, phonon density of states from given force constants (10 atoms): 4 s on 4 vCPUs (AMD EPYC).", "phonopy, phonon dispersion from given force constants (10 atoms): 3 s on 4 vCPUs (AMD EPYC).", "Together these used 48 vCPU-hours."]}}